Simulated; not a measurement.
{"formula": "Ba2NF", "space_group": "P-3m1", "property": "orbital make-up of the electronic states", "method": {"name": "r²SCAN, with Löwdin's projections of the states", "program": "our DFT code", "known_error": "In our tests on 61 crystals, our DFT code and VASP agreed within 0.05 eV on a centre and 1 point on a share nine times in ten, but another choice of orbitals often changes a share by 10 to 60% of itself, and typically moves a centre by 0.1 eV, or by 0.3 for an early metal's d and 0.7 for a metal's p."}, "notes": ["Our DFT code projects the states on free atoms' orbitals, made orthogonal by Löwdin's method, and our own script averages over energy, so counts and shares are approximate.", "A shell's centre is the mean energy of the middle 80% of its filled states, over all its element's atoms, and its marks are the means around their 10% and 90% points. Its count includes its share of the bonds, so a formally empty shell has one too.", "What a shell has below the lowest energy that is counted, as in the 2s bands of N, O and F, is left out, so its count can be short.", "Energies are from the valence-band top, and states are counted down to −12 eV, or −17 for Ba 5p. A shell may have gaps between its marks, so its centre is a mean and needn't be a level. Weight in a distant band can pull a mark far out, and the centre too.", "The shares of the highest filled and the lowest empty state are means over any states that are degenerate with them. Those within 0.3 eV can differ, since a flatter band nearby can outweigh that state.", "The rest of the states lies in shells that aren't named, such as most elements' outer s, or in no orbital, as between the atoms. Most metals' empty p shells aren't projected on, so their neighbours' counts and shares take in part of that weight.", "The empty d shell of Ba is projected on for the shares, and not for the counts.", "The d shell of Ba is wide enough to take in part of the neighbours' states, so its weight in the filled states can be too high.", "These states are calculated without spin–orbit coupling, which would split Ba 5p.", "The remaining notes are on the crystal's structure and ground state.", "The gap in r²SCAN is typically 20 to 30% too narrow, by our tests."], "values": {"filled_shells": {"Ba 5p": {"electrons_per_atom": 5.9, "centre_eV": -12.31, "lower_mark_eV": -13.5, "upper_mark_eV": -11.2}, "N 2p": {"electrons_per_atom": 4.7, "centre_eV": -0.3, "lower_mark_eV": -0.6, "upper_mark_eV": -0.1}, "F 2p": {"electrons_per_atom": 5.7, "centre_eV": -5.32, "lower_mark_eV": -5.4, "upper_mark_eV": -5.3}}, "shares_within_0.3_eV_of_the_valence_band_top_percent": {"N 2p": 68, "Ba 5d": 24, "F 2p": 1, "the rest": 7}, "shares_within_0.3_eV_of_the_conduction_band_bottom_percent": {"Ba 5d": 92, "N 2p": 1, "the rest": 7}, "shares_of_the_highest_filled_state_percent": {"N 2p": 72, "Ba 5d": 22, "the rest": 5}, "shares_of_the_lowest_empty_state_percent": {"Ba 5d": 93, "the rest": 7}}, "structure": {"cell": {"a": 3.87, "c": 6.851}, "sites": [["Ba", "2d", "1/3", "2/3", 0.2251], ["N", "1a", 0, 0, 0], ["F", "1b", 0, 0, 0.5]], "relaxed_in": "r²SCAN", "starting_structure": "a calculated one from the Alexandria database"}, "ground_state": {"method": "r²SCAN", "program": "our DFT code", "energy_above_hull_meV_per_atom": 0, "magnetic_order": "none"}, "notes_on_the_results": {"notes": ["The highest energy at which Ba 5p holds most of the states is −11.76 eV, and the next band begins 1.40 eV above that."]}, "run_times": {"this_property": ["Our DFT code, r²SCAN single point with density of states, 2 runs (4 atoms, 256 k-points, 2,312-point k-mesh for the density of states): 16 s each on 4 vCPUs (AMD EPYC).", "Of these, the runs added for the analysis of the shells (methods run: r²SCAN) used 64 vCPU-seconds.", "Of these, the runs added for the analysis of the band edges (methods run: r²SCAN) used 64 vCPU-seconds.", "A calculation may also rest on runs that weren't added for it."]}}